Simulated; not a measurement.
{"material": "amorphous Ta₀.₈Si₀.₂O₂.₄ on GaN", "family": "amorphous insulators on GaN and silicon carbide", "design": {"channel": "GaN", "host": "Ta", "guest": "Si", "share": 0.2, "nitrogen": 0}, "what": "one cell of amorphous Ta₀.₈Si₀.₂O₂.₄", "formula": "Ta24O72Si6", "method": "Quenched from the melt with the learned potential PET-MAD, which also gave the vibrations, and relaxed with its cell in r²SCAN (our DFT code). The gap with vibrations is from one snapshot, so its difference from the gap at rest is noisy. A gap is at Γ. It passes over one filled level for every 20 anions, and up to as many empty ones that are spread over fewer than ten atoms. The optical permittivity is from r²SCAN in VASP.", "check_against_measurements": {"summary": "Barriers for holes were compared with 18 photoemission values from three groups, mostly of simple oxides on GaN. A change of insulator within one group's values was 0.63 eV off, against 1.03 eV for predicting no change, but among the metal oxides alone it was hardly better than predicting no change. Barriers for electrons failed the same check (1.6 eV off, no better than no change), and oxynitrides, the interface's own dipole and the other properties are unchecked.", "properties": {"barrier for holes": {"bar": "missed, with an error in a change of 0.63 eV, where 0.5 was allowed and predicting no change gives 1.03", "least_change_taken_as_resolved": "0.65 eV"}}, "failed": {"barrier for electrons": "an error in a change of 1.63 eV, against a bar of 0.50 and 1.60 for predicting no change"}}, "known_limit": "Against 12 measured cases on GaN and SiC, ten of this method's conduction edges were within about 0.8 eV, as often high as low. MgO's was about 3 eV too low, and that of an oxide of Al and Ti 1.5 eV too high. So a change in the barrier for electrons between insulators was no better than predicting none.", "caveats": ["By our own rule, a cell is partly crystallised if its cations' strongest Bragg peak is over half a perfect crystal's. Glassy ones have 0.15 to 0.4 of it, and some lie between.", "The hybrid's gaps of these glasses can miss those of real films by about 2 eV either way. Silica's is 9.9 eV against a measured 8.9 (Afanas'ev and Stesmans, 2000), and MgO's barriers on GaN are 2.3 eV for holes and 0.1 for electrons, against a measured 1.2 and 2.8 (Supardan and colleagues, 2019)."], "quench_ps": 13.8, "partly_crystallised": false, "density_g_cm3": 5.853, "optical_permittivity_zz": 3.544, "gap_ev": {"r2scan": 4.231, "hse06": 5.293, "dielectric_dependent_pbe0": 6.36, "dielectric_dependent_pbe0_with_vibrations": 6.142}, "cations": {"Si": {"anions_around": 4.0, "median_bond_angstrom": 1.622}, "Ta": {"anions_around": 5.417, "median_bond_angstrom": 1.94}}, "largest_force_left_ev_angstrom": 0.058, "structure_from_learned_potential": {"lattice_angstrom": [[11.71, 0.0, 0.0], [0.0, 11.71, 0.0], [0.0, 0.0, 11.71]], "sites_fractional": [["O", 0.0068, 0.9586, 0.5519], ["Ta", 0.0118, 0.1859, 0.96], ["Ta", 0.5268, 0.4963, 0.7615], ["O", 0.0134, 0.5898, 0.3067], ["Ta", 0.8708, 0.6156, 0.5678], ["O", 0.7545, 0.2184, 0.354], ["O", 0.7157, 0.647, 0.0905], ["Si", 0.7458, 0.2237, 0.9469], ["O", 0.4024, 0.1821, 0.5686], ["O", 0.7938, 0.9889, 0.7408], ["Ta", 0.0468, 0.7241, 0.2319], ["O", 0.7872, 0.9063, 0.4267], ["O", 0.8496, 0.139, 0.9771], ["O", 0.4036, 0.0348, 0.7513], ["O", 0.4133, 0.0518, 0.9977], ["Ta", 0.4957, 0.9252, 0.027], ["O", 0.2268, 0.8981, 0.6503], ["O", 0.9647, 0.3297, 0.8827], ["Ta", 0.9508, 0.8887, 0.418], ["O", 0.1088, 0.2721, 0.0516], ["O", 0.9103, 0.7349, 0.467], ["Ta", 0.4336, 0.3475, 0.0244], ["O", 0.5268, 0.6509, 0.8516], ["O", 0.0894, 0.1148, 0.8457], ["O", 0.7713, 0.2634, 0.8127], ["O", 0.243, 0.219, 0.2233], ["O", 0.0997, 0.7035, 0.7031], ["O", 0.412, 0.2642, 0.3628], ["O", 0.7769, 0.5178, 0.4835], ["O", 0.7363, 0.0895, 0.5331], ["Ta", 0.2555, 0.7422, 0.6643], ["O", 0.6068, 0.343, 0.4728], ["Ta", 0.7697, 0.1459, 0.6733], ["O", 0.4143, 0.4783, 0.8972], ["O", 0.5364, 0.5888, 0.6316], ["O", 0.2629, 0.6475, 0.5316], ["O", 0.4486, 0.2396, 0.1434], ["Ta", 0.0514, 0.4549, 0.3838], ["O", 0.3804, 0.9593, 0.477], ["Ta", 0.8913, 0.9861, 0.1539], ["O", 0.8339, 0.5354, 0.9599], ["O", 0.9661, 0.7186, 0.8921], ["O", 0.9313, 0.8476, 0.237], ["O", 0.0018, 0.534, 0.5224], ["O", 0.621, 0.1785, 0.9672], ["Ta", 0.716, 0.4829, 0.0969], ["Si", 0.1866, 0.3229, 0.1529], ["O", 0.7174, 0.7104, 0.6079], ["O", 0.5905, 0.9641, 0.9046], ["Ta", 0.0582, 0.0361, 0.6894], ["Ta", 0.5548, 0.7463, 0.5778], ["O", 0.3794, 0.6235, 0.0988], ["Ta", 0.8384, 0.7182, 0.999], ["O", 0.5616, 0.4393, 0.0715], ["O", 0.894, 0.7635, 0.6875], ["Ta", 0.7431, 0.0538, 0.3652], ["O", 0.4142, 0.7725, 0.6519], ["O", 0.9366, 0.3486, 0.4015], ["Ta", 0.4577, 0.328, 0.5075], ["O", 0.7375, 0.7674, 0.8668], ["O", 0.7952, 0.2943, 0.587], ["O", 0.4023, 0.8072, 0.9776], ["O", 0.9531, 0.6802, 0.1069], ["O", 0.2896, 0.3898, 0.0829], ["Ta", 0.4601, 0.9195, 0.33], ["Ta", 0.3343, 0.042, 0.6064], ["O", 0.9386, 0.1388, 0.6799], ["O", 0.198, 0.4448, 0.4514], ["Si", 0.316, 0.6835, 0.2075], ["O", 0.749, 0.0436, 0.194], ["Ta", 0.5102, 0.1086, 0.8554], ["Si", 0.0044, 0.7718, 0.7734], ["O", 0.3845, 0.0534, 0.2685], ["Si", 0.2934, 0.5459, 0.4414], ["Ta", 0.7739, 0.3522, 0.4423], ["Ta", 0.839, 0.4274, 0.8389], ["O", 0.0921, 0.8171, 0.361], ["O", 0.0338, 0.906, 0.7857], ["O", 0.75, 0.4458, 0.2401], ["O", 0.8406, 0.8753, 0.0433], ["Ta", 0.3935, 0.6496, 0.9329], ["O", 0.6128, 0.1385, 0.7343], ["O", 0.3674, 0.7994, 0.2606], ["Ta", 0.7463, 0.8384, 0.7274], ["O", 0.1884, 0.7153, 0.158], ["O", 0.6024, 0.8771, 0.6635], ["O", 0.9221, 0.034, 0.3235], ["O", 0.4088, 0.4785, 0.4708], ["Si", 0.3749, 0.1894, 0.2527], ["O", 0.589, 0.0142, 0.3668], ["O", 0.6692, 0.4546, 0.8076], ["O", 0.5295, 0.7893, 0.4283], ["O", 0.5416, 0.9064, 0.1776], ["O", 0.1867, 0.1093, 0.6213], ["O", 0.4681, 0.3764, 0.6717], ["O", 0.4291, 0.2515, 0.8964], ["O", 0.1125, 0.3994, 0.2382], ["O", 0.8776, 0.5202, 0.718], ["O", 0.0119, 0.0647, 0.0828], ["O", 0.7671, 0.3457, 0.0099], ["O", 0.297, 0.593, 0.3117], ["O", 0.2868, 0.6764, 0.8172]]}, "structure_after_r2scan": {"lattice_angstrom": [[12.361, -0.093, 0.279], [-0.093, 11.595, 0.087], [0.279, 0.087, 11.218]], "sites_fractional": [["O", 0.0008, 0.9701, 0.5299], ["Ta", 0.0189, 0.2065, 0.9566], ["Ta", 0.5387, 0.488, 0.762], ["O", 0.0386, 0.5783, 0.287], ["Ta", 0.8608, 0.6229, 0.556], ["O", 0.7415, 0.2194, 0.342], ["O", 0.7143, 0.6542, 0.1042], ["Si", 0.7533, 0.2196, 0.9613], ["O", 0.3989, 0.1814, 0.5776], ["O", 0.7933, 0.9916, 0.7381], ["Ta", 0.0567, 0.729, 0.2275], ["O", 0.787, 0.9027, 0.403], ["O", 0.8597, 0.1508, 0.0054], ["O", 0.4133, 0.042, 0.7648], ["O", 0.4312, 0.048, 0.0115], ["Ta", 0.5033, 0.9166, 0.0284], ["O", 0.2532, 0.8889, 0.6789], ["O", 0.9586, 0.3491, 0.894], ["Ta", 0.9426, 0.8978, 0.396], ["O", 0.133, 0.2782, 0.0316], ["O", 0.897, 0.7361, 0.4394], ["Ta", 0.4424, 0.3528, 0.0361], ["O", 0.5239, 0.6487, 0.8377], ["O", 0.0741, 0.1374, 0.8244], ["O", 0.7861, 0.2569, 0.8205], ["O", 0.2496, 0.196, 0.2116], ["O", 0.0993, 0.7153, 0.7068], ["O", 0.3932, 0.2625, 0.3671], ["O", 0.7703, 0.5235, 0.4797], ["O", 0.7498, 0.082, 0.524], ["Ta", 0.2548, 0.7307, 0.6784], ["O", 0.5923, 0.3535, 0.4517], ["Ta", 0.7736, 0.1539, 0.6627], ["O", 0.4228, 0.476, 0.9016], ["O", 0.5609, 0.5728, 0.6196], ["O", 0.2468, 0.6399, 0.5392], ["O", 0.4554, 0.2361, 0.1514], ["Ta", 0.0424, 0.4464, 0.3821], ["O", 0.3924, 0.9531, 0.4966], ["Ta", 0.8953, 0.009, 0.1372], ["O", 0.8257, 0.541, 0.9684], ["O", 0.9588, 0.7281, 0.8905], ["O", 0.9714, 0.8782, 0.2167], ["O", 0.9865, 0.5381, 0.514], ["O", 0.6376, 0.1618, 0.9738], ["Ta", 0.7083, 0.4902, 0.1036], ["Si", 0.1965, 0.3084, 0.1514], ["O", 0.7191, 0.7156, 0.6079], ["O", 0.5958, 0.9578, 0.8993], ["Ta", 0.0457, 0.0521, 0.6697], ["Ta", 0.5559, 0.7381, 0.5874], ["O", 0.3802, 0.6225, 0.104], ["Ta", 0.8401, 0.7245, 0.0087], ["O", 0.5616, 0.4492, 0.0827], ["O", 0.893, 0.7708, 0.6782], ["Ta", 0.7322, 0.0525, 0.3526], ["O", 0.4116, 0.736, 0.6478], ["O", 0.9136, 0.3595, 0.3884], ["Ta", 0.4526, 0.3268, 0.5084], ["O", 0.741, 0.7661, 0.8748], ["O", 0.768, 0.2997, 0.5775], ["O", 0.4097, 0.8062, 0.9682], ["O", 0.9426, 0.6878, 0.1218], ["O", 0.3009, 0.3862, 0.0964], ["Ta", 0.4654, 0.9115, 0.3389], ["Ta", 0.3354, 0.0376, 0.6231], ["O", 0.9348, 0.1575, 0.6538], ["O", 0.1755, 0.4372, 0.4632], ["Si", 0.3129, 0.6817, 0.2159], ["O", 0.7475, 0.0407, 0.1807], ["Ta", 0.5265, 0.11, 0.8579], ["Si", 0.9972, 0.7821, 0.7632], ["O", 0.3898, 0.044, 0.2781], ["Si", 0.2724, 0.5331, 0.4522], ["Ta", 0.7545, 0.3617, 0.42], ["Ta", 0.8322, 0.4303, 0.8434], ["O", 0.0811, 0.8046, 0.3694], ["O", 0.0248, 0.9198, 0.7697], ["O", 0.7376, 0.4471, 0.2535], ["O", 0.8471, 0.8844, 0.0413], ["Ta", 0.3957, 0.6467, 0.9323], ["O", 0.6222, 0.1457, 0.7289], ["O", 0.3672, 0.7929, 0.275], ["Ta", 0.7435, 0.8397, 0.7292], ["O", 0.1977, 0.7218, 0.1585], ["O", 0.5984, 0.8661, 0.6801], ["O", 0.9108, 0.0512, 0.3091], ["O", 0.3806, 0.4684, 0.4897], ["Si", 0.3722, 0.1795, 0.256], ["O", 0.5854, 0.0148, 0.3716], ["O", 0.6702, 0.4463, 0.8174], ["O", 0.5375, 0.7864, 0.432], ["O", 0.5465, 0.8912, 0.1838], ["O", 0.1878, 0.0942, 0.6131], ["O", 0.4788, 0.3675, 0.6774], ["O", 0.4578, 0.2551, 0.9057], ["O", 0.1148, 0.3683, 0.245], ["O", 0.8668, 0.5258, 0.7167], ["O", 0.0254, 0.0788, 0.0713], ["O", 0.7577, 0.3477, 0.0195], ["O", 0.2873, 0.5817, 0.316], ["O", 0.279, 0.6601, 0.8334]]}, "run_times": ["r²SCAN and HSE06 on the channel's crystal in our DFT code (4 atoms): 11 s on 16 vCPUs (Intel Xeon).", "melt, quench and vibrations of the glass with PET-MAD, 6 runs (102 atoms): 1,055 to 2,287 s each on 4 vCPUs (AMD EPYC, Intel Xeon).", "r²SCAN relaxation of the glass in our DFT code, 6 runs (102 atoms): 179 to 364 s each on 16 vCPUs (AMD EPYC, Intel Xeon).", "levels of the glass in our DFT code, once with HSE06 and twice with dielectric-dependent PBE0, 6 runs (102 atoms): 189 to 661 s each on 16 vCPUs (AMD EPYC, Intel Xeon).", "melt and quench of the insulator on the channel with PET-MAD, 10 runs (279 atoms): 1,370 to 1,750 s each on 16 vCPUs (AMD EPYC).", "r²SCAN relaxation of the stack in our DFT code, 10 runs (369 atoms): 388 to 799 s each on 16 vCPUs (AMD EPYC, Intel Xeon)."]}